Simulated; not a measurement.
{"formula": "ZnO", "space_group": "P6_3mc", "property": "the elastic constants, and the bulk, shear and Young's moduli", "method": {"name": "small strains, starting from the crystal as relaxed in vdW-DF3-opt2", "program": "VASP 6.6.1", "run_in": "vdW-DF3-opt2", "as_run": ["VASP strained the relaxed crystal, in vdW-DF3-opt2."], "in_general": "The cell is strained slightly along each independent direction, its atoms are relaxed, and the elastic constants are read from the stresses, in the ground state's own method and magnetic order. The moduli are Hill's means for a dense polycrystal at 0 K. They say how a perfect crystal gives at first, and nothing of when it yields or breaks. Our DFT code, VASP or ABINIT gives the forces and stresses, and our own scripts fit the constants to them. Outside our DFT code they also relax the atoms, and they correct VASP's stress for its cutoff."}, "notes": ["VASP strained the relaxed crystal, in vdW-DF3-opt2."], "values": {"bulk_modulus_in_GPa": 138, "shear_modulus_in_GPa": 41, "Young's_modulus_in_GPa": 111}, "structure": {"cell": {"a": 3.249, "c": 5.254}, "sites": [["Zn", "2b", "1/3", "2/3", 0], ["O", "2b", "1/3", "2/3", 0.3784]], "relaxed_in": "vdW-DF3-opt2", "starting_structure": "a measured one from the Crystallography Open Database"}, "notes_on_the_results": {"notes": ["Elastic constants in GPa (atoms relaxed under strains of about 1%, x along a and y in the plane of a and b): C₁₁ = 196, C₁₂ = 117, C₁₃ = 101, C₃₃ = 212, C₄₄ = 36.0.", "A polycrystal, by Hill's mean: bulk modulus 138 GPa, shear modulus 40.8 GPa, Young's modulus 111 GPa, Poisson's ratio 0.37."]}, "run_times": {"this_calculation": ["The learned potential PET-OMat, finite-difference Hessian to precondition DFT's relaxation, 4 runs (4 atoms): 7 to 10 s each on 4 vCPUs (AMD EPYC), summing to 35 s.", "VASP, vdW-DF3-opt2 relaxation in a fixed cell for the elastic constants, 4 runs (4 atoms, 1,352 k-points): from 32 s (2 steps) to 2.7 min (3 steps) on 16 vCPUs (AMD EPYC), summing to 6.5 min.", "Together these used 1.8 vCPU-hours."]}}